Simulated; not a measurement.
{"fragment": "CH3CH", "formula": "C2H4", "face": "Al₃Sc(111)", "about": "Part of a network of reactions for the thermal atomic layer deposition of Al3Sc on itself. The slab was cut from the crystal at rev-vdW-DF2's lattice (a = 4.094 Å), and is 7.3 Å thick, with its lowest 50% of atoms held and Al and Sc outermost. In rev-vdW-DF2 it had the lowest surface energy of 9 endings of 5 low-index faces that aren't polar, each in its smallest cell, at chemical potentials midway between those of the film's equilibria with its two neighbouring solids. In rev-vdW-DF2's tests of this slab with Cl, CO and an adatom, a finer k-mesh than the energies' moved an energy of adsorption by up to 0.03 eV (2.3%), a wider cell (where the site was the same) by 0.04 eV (2.8%), and more held layers by 0.11 eV (7.6%), where the percentages are of those energies' mean size.", "method": "Plane-wave PAW DFT. rev-vdW-DF2 made the structures and vibrations, from starts that learned potentials proposed, and r²SCAN+rVV10, optB88-vdW and RPBE are single points on those structures. optB88-vdW is close kin to rev-vdW-DF2, so their agreement shows little, and RPBE has no dispersion, so it binds large fragments too weakly. A star marks what is adsorbed. Each fragment is alone in its cell on a clean face, where a film that grows is crowded and rough. Energies are electronic, with no zero-point energy unless they say so. The slab is Al48Sc16, with its lowest 32 atoms held, in a cell of 1.16 nm² by 22.5 Å, with a dipole correction. Its k-mesh is 2×2 shifted for structures and 3×3 shifted for energies, which are extrapolated from a Gaussian smearing of 0.2 eV. Each energy had a search for lower electronic states. rev-vdW-DF2's also tested for a magnet, and the other methods have spin only where it found one. Free molecules and solids were relaxed in rev-vdW-DF2 too, in cells and meshes of their own, and each method has one cutoff for them and the slab. Atoms count as bonded within 1.22 times the sum of their covalent radii plus 0.1 Å, and hollows of different stacking aren't told apart. Wavenumbers are with the slab held still, so by the reduced mass the stretch of a bond to one of its atoms is too low, by up to about half where that atom is much the lighter.", "search": "The learned potential PET-MAD relaxed 40 starts, which were made by docking it at random sites. It then tried 16 changes to the lowest. Another learned potential relaxed 96 more starts. DFT relaxed 4 of the proposed structures.", "known_errors": ["Against 9 binding energies of H, O and small molecules on Ru, Rh and Ir, derived from measurements, the mean absolute error was 0.33 eV (29% of the mean size) in rev-vdW-DF2, 0.49 (43%) in r²SCAN+rVV10, 0.33 (29%) in optB88-vdW and 0.29 (25%) in RPBE. In rev-vdW-DF2, all of them were too strong. RPBE's error is mostly that of NH₃ and two alkanes, which it binds too weakly or not at all. In rev-vdW-DF2, 7 differences between them of over 0.2 eV (0.61 on average) were 25% off, and 100% had the right sign. So rev-vdW-DF2 missed our pass mark (0.2 eV and 25%, with differences under 50% off and 85% right in sign). Trends between faces are barely tested. No measured case had a halogen, a precursor or a large ligand, or was on Mo or a compound.", "A random 75 early fragments were searched again, about three times as hard and from another seed. In rev-vdW-DF2 that found a state over 0.1 eV lower (3% of a mean formation energy) in 6 of them, by at most 0.8 eV. The larger ones among them had had about 50 to 65 starts on PET-MAD, where later ones have 112."], "formation_energy_eV": {"reaction": "2 CH4(g) → CH3CH* + 2 H2(g)", "rev-vdW-DF2": 1.02, "r²SCAN+rVV10": 1.1, "optB88-vdW": 1.0, "RPBE": 1.78, "range": "0.78 eV, 64% of their mean size (0.10 eV without RPBE)", "signs": "agree"}, "in_rev-vdW-DF2": {"bonded": "C to 2 Al and 1 Sc; C to 1 Sc; H to 1 Sc", "bonds_to_the_slab_Å": {"C1–Al(s)": [2.11, 2.11], "C1–Sc(s)": [2.25], "C3–Sc(s)": [2.59], "H5–Sc(s)": [2.17]}, "own_bonds_Å": {"C1–H2": 1.11, "C1–C3": 1.53, "C3–H4": 1.1, "C3–H5": 1.13, "C3–H6": 1.1}, "bader_charge_e": -1.36, "bader_charges_e": {"C1": -1.34, "H2": 0.03, "C3": -0.02, "H4": 0.02, "H5": -0.07, "H6": 0.02}, "work_function_eV": {"clean": 4.43, "with_it": 4.08}, "d_band_centre_of_the_bonded_atoms_when_clean_eV": 1.95, "largest_move_of_a_slab_atom_Å": 0.13, "wavenumbers_cm-1": "136 179 232 313 396 441 602 927 977 982 1178 1364 1390 1493 2688 2926 2941 2986", "poses_and_their_eV_above_it_on_the_structures_mesh": [["C to 2 Al and 1 Sc; C to 1 Sc; H to 1 Sc", 0.0], ["C to 2 Al and 1 Sc; C to 1 Sc; H to 1 Sc", 0.05], ["C to 2 Al and 1 Sc; H to 1 Sc", 0.15]], "structure_Å": "C1 0.00 0.00 1.30; H2 0.01 -0.99 1.80; C3 -0.01 1.07 2.40; H4 0.89 1.01 3.03; H5 -0.01 2.14 2.05; H6 -0.90 0.99 3.04; Sc(s) 0.00 1.77 -0.09; Al(s) -1.56 -0.62 0.03; Al(s) 1.56 -0.61 0.02"}, "run_times": ["a search for a fragment's poses with the learned potential PET-MAD (70 atoms): 153 s on 16 vCPUs (AMD EPYC).", "relaxations with a learned potential, and not DFT (70 atoms): 12 s on one shared H100.", "rev-vdW-DF2 relaxation of a slab, 5 runs (64 to 70 atoms): 17 to 81 s each on 16 vCPUs (AMD EPYC, Intel Xeon).", "rev-vdW-DF2 single point on a slab, with a search for lower electronic states, 3 runs (64 to 70 atoms): 12 to 215 s each on 16 vCPUs (AMD EPYC).", "r²SCAN+rVV10 single point on a slab, with a search for lower electronic states, 2 runs (64 to 70 atoms): 69 to 118 s each on 16 vCPUs (AMD EPYC).", "optB88-vdW single point on a slab, with a search for lower electronic states, 2 runs (64 to 70 atoms): 29 to 45 s each on 16 vCPUs (AMD EPYC).", "RPBE single point on a slab, with a search for lower electronic states, 2 runs (64 to 70 atoms): 25 to 33 s each on 16 vCPUs (AMD EPYC).", "rev-vdW-DF2 force constants of an adsorbate by finite differences in the DFT code (70 atoms): 368 s on 16 vCPUs (AMD EPYC)."]}